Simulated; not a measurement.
{"formula": "Rh3Pt4", "space_group": "Immm", "property": "plasma frequency and Fermi velocity", "method": {"name": "r²SCAN", "program": "The DFT code and BoltzTraP2 26.3.1", "known_error": "In our tests on 28 metals, its plasma frequencies missed the measured ones by 13% in the median and were mostly too high, most of all in the magnets Fe and FeSn, at 1.7 and 2.6 times the measured."}, "notes": ["BoltzTraP2 interpolated the bands from 14812 irreducible k-points. The sums over the Fermi surface are at 300 K, without spin–orbit coupling. The plasma frequency is Drude's, unscreened. All electrons are taken to have one mean free path λ, which isn't calculated. Correlations that make electrons heavier are left out.", "These are the figures of the magnetic order that is given, and can change much with that order.", "The remaining notes are on the crystal's structure and ground state.", "The magnetic orders were compared without spin–orbit coupling, which is strong on Rh, and can change which is lowest."], "caution": "The crystal's structure or ground state is in some doubt; see the notes after the results.", "structure": {"cell": {"a": 2.743, "b": 3.891, "c": 19.246}, "sites": [["Rh", "2a", 0, 0, 0], ["Rh", "4i", 0, 0, 0.1418], ["Pt", "4i", 0, 0, 0.2869], ["Pt", "4i", 0, 0, 0.429]], "relaxed_in": "r²SCAN", "starting_structure": "a calculated one from the Alexandria database"}, "values": {"plasma_frequency_eV": 7.16, "rms_fermi_velocity_1e5_m_per_s": 4.3, "resistivity_times_mean_free_path_1e-16_ohm_m2": 4.81, "lowest_plasma_frequency_eV": 6.87, "highest_plasma_frequency_eV": 7.66, "resistivity_times_mean_free_path_along_best_axis_1e-16_ohm_m2": 4.07, "resistivity_times_mean_free_path_along_worst_axis_1e-16_ohm_m2": 5.44, "spin_polarisation_of_current_percent": -8}, "ground_state": {"method": "r²SCAN", "program": "dft", "energy_above_hull_meV_per_atom": 9, "magnetic_order": "ferromagnetic", "kind_of_order_is_decided_in_this_method": false}, "notes_on_the_results": {"notes": ["The plasma frequency is 7.66 eV along a, 6.93 along c and 6.87 along b, with a root mean square of 7.16.", "The resistivity times λ is 4.07 × 10⁻¹⁶ Ω m² along a, 5.16 along b and 5.44 along c, with a harmonic mean of 4.81.", "The mean plasma frequency is 4.86 eV for the majority spin and 5.26 eV for the minority spin, which add in squares. In these sums the two spins have 0.97 and 0.59 states per eV and atom, with root-mean-square velocities of 3.70 and 5.12 × 10⁵ m/s. With one relaxation time, the current's spin polarisation is 8%, in favour of the minority spin.", "The remaining notes are on the crystal's structure and ground state.", "The magnetic order is undecided, since the lowest states are too close to rank with confidence. DFT often gives a metal weak moments that the real one lacks, so this one's may not be real.", "Spin–orbit coupling takes the ground state's largest spin moment from 0.76 to 0.53 μB."]}, "run_times": {"this_property": ["r²SCAN single point with band energies, 58 runs (7 atoms, 1,152 k-points, spin-polarised): from 20 s (bands at 494 k-points) to 39 s (bands at 496 k-points) on 16 vCPUs (AMD EPYC), summing to 28 min.", "BoltzTraP2, band interpolation and Boltzmann transport, 4 runs (7 atoms): from 20 s (27 bands, 141 irreducible k-points) to 92 s (30 bands, 2,500 irreducible k-points) on 4 vCPUs (AMD EPYC), summing to 3.0 min.", "BoltzTraP2, band interpolation and Boltzmann transport, 2 runs (7 atoms, 30 bands): 4.5 min (6,951 irreducible k-points) and 15 min (14,812 irreducible k-points) on 32 vCPUs (AMD EPYC).", "Together these used 18 vCPU-hours."]}}